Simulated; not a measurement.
{"formula": "Ca6Bi3O", "space_group": "Cmc2_1", "property": "electric field gradients and quadrupole couplings", "method": {"name": "r²SCAN+rVV10", "program": "dft", "known_error": "In our tests on 74 crystals, none a known magnet or with a U, 83 quadrupole couplings lay typically 10% from the measured ones, but small ones can be far off, and in four salts with nearly degenerate d orbitals Fe's Mössbauer splittings were mostly 1.6 to 3 times too large."}, "notes": ["The gradients are for atoms at rest. Vzz is the tensor's principal value of largest size. A coupling is the size of eQVzz/h, for the isotope's tabulated quadrupole moment Q (Stone, IAEA, INDC(NDS)-0833, 2021, and for Bi arXiv:2503.19488). A site's number counts its element's sites in the structure's order. The gradients are calculated with harder PAW data than usual, which can change the gradients at elements other than Bi by about a tenth.", "Spin–orbit coupling is left out, which can move the gradients at and beside Bi. In our tests it moved some heavy elements' by next to nothing, and Bi's in Bi₂Se₃ by over half.", "The gradients are those of the magnetic state, whose order, uneven filling of the orbitals or slight distortion can give a site a gradient or an asymmetry that the structure's symmetry forbids. Where it makes a site's atoms differ, the largest is given. An NQR line leaves out the hyperfine field of that order, which would split it."], "caution": "Some of these results are doubtful; see the notes after them.", "structure": {"cell": {"a": 12.204, "b": 14.95, "c": 7.232}, "sites": [["Ca", "4a", 0, 0.0524, 0], ["Ca", "4a", 0, 0.2179, 0.4236], ["Ca", "8b", 0.1427, 0.2579, 0.9844], ["Ca", "8b", 0.1555, 0.4807, 0.4339], ["Bi", "4a", 0, 0.3813, 0.7172], ["Bi", "8b", 0.1782, 0.1064, 0.6616], ["O", "4a", 0, 0.1895, 0.1203]], "relaxed_in": "r²SCAN+rVV10", "starting_structure": "a calculated one from the Alexandria database"}, "values": {"sites": {"Ca1": {"Vzz_1e21_V_per_m2": -3.41, "asymmetry": 0.19, "isotope": "43Ca", "quadrupole_coupling_size_MHz": 3.37, "highest_NQR_line_MHz": 0.719}, "Ca2": {"Vzz_1e21_V_per_m2": -5.2, "asymmetry": 0.24, "isotope": "43Ca", "quadrupole_coupling_size_MHz": 5.13, "highest_NQR_line_MHz": 1.09}, "Ca3": {"Vzz_1e21_V_per_m2": -3.65, "asymmetry": 0.46, "isotope": "43Ca", "quadrupole_coupling_size_MHz": 3.61, "highest_NQR_line_MHz": 0.755}, "Ca4": {"Vzz_1e21_V_per_m2": -1.07, "asymmetry": 0.75, "isotope": "43Ca", "quadrupole_coupling_size_MHz": 1.05, "highest_NQR_line_MHz": 0.212}, "Bi1": {"Vzz_1e21_V_per_m2": -13.6, "asymmetry": 0.11, "Vzz_axis": "at 49° to its shortest bond (to Ca)", "isotope": "209Bi", "quadrupole_coupling_size_MHz": 139, "highest_NQR_line_MHz": 23.2}, "Bi2": {"Vzz_1e21_V_per_m2": -19.8, "asymmetry": 0.77, "Vzz_axis": "at 43° to its shortest bond (to Ca)", "isotope": "209Bi", "quadrupole_coupling_size_MHz": 202, "highest_NQR_line_MHz": 32.0}, "O": {"Vzz_1e21_V_per_m2": -0.66, "asymmetry": 0.44, "isotope": "17O", "quadrupole_coupling_size_MHz": 0.406, "highest_NQR_line_MHz": 0.118}}}, "ground_state": {"method": "r²SCAN+rVV10", "program": "dft", "energy_above_hull_meV_per_atom": 160, "magnetic_order": "ferromagnetic", "kind_of_order_is_decided_in_this_method": false}, "notes_on_the_results": {"notes": ["By Löwdin's projections, Bi1's p orbital along the axis of Vzz holds 1.44 electrons, and the two across it 1.43 each on average; Bi2's p orbital along the axis of Vzz holds 1.45 electrons, and the two across it 1.43 each on average. These counts move charge from anions to cations, so they compare only between sites with like neighbours, and to about 0.03 electron. In our tests an imbalance of under 0.2 electron followed the gradient poorly.", "At Ca1, Ca2, Ca3, Ca4 and O, a coarser mesh of k-points may change the gradient by up to a quarter, or by 0.04 × 10²¹ V/m² where it is small.", "The remaining notes are on the crystal's structure and ground state.", "The magnetic order is undecided, since a rougher run with opposed spins, which are slight within the atomic spheres, ended near or below parallel spins and wasn't followed up. DFT often gives a metal weak moments that the real one lacks, so this one's may not be real."]}, "run_times": {"this_property": ["r²SCAN+rVV10 single point with electric field gradients, 2 runs (20 atoms, spin-polarised, 800 eV cutoff): 7.3 min (128 k-points) and 13 min (288 k-points) on 16 vCPUs (AMD EPYC).", "r²SCAN+rVV10 single point (20 atoms, 128 k-points, spin-polarised): 2.2 min on 16 vCPUs (AMD EPYC).", "Together these used 6.0 vCPU-hours."]}}